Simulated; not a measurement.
{"formula": "La3Pd2Sn3", "space_group": "Cmcm", "property": "electric field gradients and quadrupole couplings", "method": {"name": "r²SCAN", "program": "our DFT code", "known_error": "In our tests on 74 crystals, 83 quadrupole couplings of various elements lay typically 10% from the measured ones, and within 25% four times in five, though small ones can be far off."}, "notes": ["The gradients are for atoms at rest. Vzz is the tensor's principal value of largest size. A coupling is the size of eQVzz/h, for the isotope's tabulated quadrupole moment Q (Stone, IAEA, INDC(NDS)-0833, 2021). A site's number counts its element's sites in the structure's order.", "Spin–orbit coupling is left out, which can move the gradients at and beside Sn. In our tests it moved some heavy elements' by next to nothing, and Bi's in Bi₂Se₃ by over half.", "The gradient at Pd is what is left of large parts that cancel. In our repeats of gradients over 0.3 × 10²¹ V/m² that passed our other checks, our DFT code's and VASP's sizes differed by over a quarter at 3 of 36 sites of Pd and 12 of 55 of Pt."], "caution": "Some of these results are doubtful; see the notes after them.", "structure": {"cell": {"a": 4.721, "b": 11.319, "c": 15.935}, "sites": [["La", "4c", 0, 0.1329, 0.25], ["La", "8f", 0, 0.4058, 0.1072], ["Pd", "8f", 0, 0.3027, 0.6033], ["Sn", "4c", 0, 0.8362, 0.25], ["Sn", "8f", 0, 0.1202, 0.038]], "relaxed_in": "r²SCAN", "starting_structure": "a calculated one from the Alexandria database"}, "values": {"sites": {"La1": {"Vzz_1e21_V_per_m2": -6.52, "asymmetry": 0.38, "Vzz_axis": "along c (towards a neighbouring Sn)", "isotope": "139La", "quadrupole_coupling_size_MHz": 32.5, "highest_NQR_line_MHz": 6.86}, "La2": {"Vzz_1e21_V_per_m2": 4.22, "asymmetry": 0.54, "Vzz_axis": "at 56° to its shortest bond (to Pd)", "isotope": "139La", "quadrupole_coupling_size_MHz": 21.0, "highest_NQR_line_MHz": 4.37}, "Pd": {"Vzz_1e21_V_per_m2": 6.37, "asymmetry": 0.03, "isotope": "105Pd", "quadrupole_coupling_size_MHz": 102, "highest_NQR_line_MHz": 30.5}, "Sn1": {"Vzz_1e21_V_per_m2": 6.37, "asymmetry": 0.3}, "Sn2": {"Vzz_1e21_V_per_m2": 17.1, "asymmetry": 0.18}}}, "ground_state": {"method": "r²SCAN", "program": "our DFT code", "energy_above_hull_meV_per_atom": 9, "magnetic_order": "none"}, "notes_on_the_results": {"notes": ["At Pd, Sn1 and Sn2, a coarser mesh of k-points may change the gradient by up to a quarter, or by 0.04 × 10²¹ V/m² where it is small."]}, "run_times": {"this_property": ["Our DFT code, r²SCAN single point with electric field gradients, 2 runs (16 atoms): 17 s (288 k-points) and 26 s (480 k-points) on 16 vCPUs (AMD EPYC)."]}}